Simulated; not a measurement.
{"title": "Co-reactant's ligand exchange, on hydroxylated wurtzite ZnO(0001), with 5.6 bridging OH per nm²: first ZnMe₂ binds at O–H and loses Me as CH₄; and in this step H₂O replaces the grafted group's Me with OH, releasing CH₄", "sort": "co-reactant's ligand exchange", "process": "Steps of this sort occur in a co-reactant's half-cycle of atomic layer deposition. These molecules and this surface are one of many combinations that were calculated for comparison, and need not be a working process.", "equation": "O–ZnMe* + H₂O → O–Zn(OH)* + CH₄", "notation": "A star marks what is bound to the surface. The atoms before a grafted atom count the surface's hydrogens that its ligands have taken, and it may be bonded to more. Me is methyl.", "surface": "hydroxylated wurtzite ZnO(0001), with 5.6 bridging OH per nm², carrying the product of O–H* + ZnMe₂ → O–ZnMe* + CH₄. Its Zn atom is bonded to one O and one OH of the face's own", "molecules": ["ZnMe₂, dimethylzinc", "H₂O, water", "CH₄, methane"], "series": [{"series": "on several surfaces: first ZnMe₂ binds at X–H and loses Me as CH₄; and in this step H₂O replaces the grafted group's Me with OH, releasing CH₄", "what_changes": "the surface", "here": "hydroxylated wurtzite ZnO(0001), with 5.6 bridging OH per nm²"}, {"series": "on hydroxylated wurtzite ZnO(0001), with 5.6 bridging OH per nm²: first ZnL₂ binds at O–H and loses L as HL; and in this step H₂O replaces the grafted group's L with OH, releasing HL", "what_changes": "the ligand L", "here": "Me"}], "method": {"slab": "The slab was cut from the bulk crystal, with 4 bilayers, of which the lowest 2 are held. It has one OH for every two top Zn, at places that were sought with the learned potential PET-MAD and ranked in r²SCAN+rVV10. Its back has H on half of the O, which fills its bands. The cell has r²SCAN+rVV10's own lattice constants. The slab is undoped, so the field of the crystal's spontaneous polarisation isn't screened by carriers. For this record DFT relaxed all but the 54 held atoms of the slab's 118 (Zn₄₉CH₁₄O₅₄), in a periodic cell of 11.17 by 11.17 Å at 120° (1.08 nm²) that is 27.5 Å high.", "dft": "Plane-wave PAW DFT in our DFT code, with a cutoff of 540 eV (around which the plane waves fade out), the Γ point alone, Gaussian smearing of 0.01 eV and a dipole correction. Each gas is one molecule in a box, at the same cutoff. Structures were converged on r²SCAN+rVV10's own forces, to 0.03 eV/Å unless a doubt says otherwise, by our optimiser, in which a learned potential only chooses the next point. Each energy is then a single point with a search for lower electronic states, magnetic ones included. The values in HSE06-D3(BJ), rev-vdW-DF2, RPBE and ωB97M-V are such single points on r²SCAN+rVV10's structures, and not those methods' own minima or saddles. RPBE has no dispersion term, so can put a state that dispersion binds, as it does a large adsorbed molecule, far too high. The values on a finer k-mesh are single points on the same structures. VASP 6.6.1 repeated r²SCAN+rVV10's single points, with its own PAW datasets and a cutoff of 600 eV.", "search": "Paths were searched with the potential PET-MAD (PET-MAD-S 1.6, learned from r²SCAN without spin), with D3(BJ) added. From 2 choices of reacting atoms it relaxed 224 poses with the bonds half made, tried to climb from 32 of them to saddles, and drove the bonds from 20 other starts, and found 33 paths, repeats included. The choices were of these sorts: at the grafted Zn, with the molecule's hydrogen going straight to the Me; at the grafted Zn, with the molecule's proton passed on by an OH bonded to two Zn. A second learned potential made 167 further searches for saddles and relaxed 200 poses of the adsorbed gas. 11 of the lowest paths were then tried in DFT. The record gives one that runs downhill from the gas if there is one, and otherwise the lowest, preferring those without side reactions. Each saddle has a negative curvature in DFT, and was followed down on both sides. A lower path, or another reaction altogether, may exist. Any barrier between the gas and the path's start wasn't searched for in DFT.", "zero_point_terms": "They are harmonic, from the vibrations of 11 atoms at and around the reacting bonds, with all the others held. Each is for r²SCAN+rVV10's own states, and needn't suit a method whose value is between others.", "warnings": "The optimiser's points go through the program's interface for dynamics, which can warn of a trajectory's energy whenever the search jumps to an unrelated structure. A real change of electronic state at a given structure shows against its single point, and is then listed as a doubt."}, "known_errors": ["This sort of step missed our check against measurements. Against 4 measured apparent activation energies, of silanes with silica's OH and of water with Al–CH₃, with zero-point terms added, r²SCAN+rVV10 was off by 0.27 eV on average (31% of their mean size), and too low in 2. On the same structures the error was 0.26 eV (30%) in HSE06-D3(BJ), 0.28 eV (33%) in rev-vdW-DF2, 0.48 eV (56%) in RPBE. Of 5 differences over 0.3 eV between those cases, r²SCAN+rVV10 had the right sign in 3, and was off by 0.45 eV (55%) on average. One reference was measured in supercritical CO₂, and one is our slope through two measured rates. No barrier of a metal precursor, or on a nitride, was checked. As a rough test of energies, one molecule's ligand exchanges in r²SCAN+rVV10 released this share of a whole cycle's measured heat, which includes the film's condensation: 72% for Al₂O₃.", "In 97 random steps of this kind, searched with one potential, a second search with twice the tries found a path more than 0.1 eV lower, or one with no barrier, in 16, where barriers averaged 0.9 eV. Three slower ones hadn't ended, and neither search can find a mechanism that wasn't among its routes.", "On our structures, mostly of non-metals, VASP's single points repeated 133 of r²SCAN+rVV10's barriers to 0.008 eV on average (1% of their mean size), and 159 reaction energies to 0.012 eV (1%). A finer k-mesh moved such values by under 0.01 eV on average (under 1%), and by 0.17 eV at most.", "Energies are electronic ones, extrapolated to no smearing, with no zero-point, thermal or entropy terms and no spin–orbit coupling. They hold for this slab and coverage, and the slab's size wasn't varied for this case."], "reacting_bonds": {"site_and_mechanism": "at the grafted Zn, with the molecule's hydrogen going straight to the Me", "bonds_to_form": ["H120–C115", "Zn114–O119"], "bonds_to_break": ["O119–H120", "Zn114–C115"]}, "outcome": "One saddle was found on the path.", "values": [{"quantity": "barrier", "definition": "The energy of the saddle less that of the path's start.", "eV": {"r²SCAN+rVV10": 0.99, "HSE06-D3(BJ)": 1.04, "rev-vdW-DF2": 0.97, "RPBE": 1.06, "ωB97M-V": 1.12, "r²SCAN+rVV10 on a finer k-mesh": 0.99, "r²SCAN+rVV10 in VASP": 0.99}, "agreement": "The slab's 4 methods with dispersion span 0.15 eV, or 15% of r²SCAN+rVV10's value.", "zero_point_term_to_add_eV": {"r²SCAN+rVV10": -0.07}}, {"quantity": "saddle's energy from the gas", "definition": "The energy of the saddle less that of the reactants apart. It's negative where the saddle lies below the gas's level.", "eV": {"r²SCAN+rVV10": -0.2, "HSE06-D3(BJ)": -0.11, "rev-vdW-DF2": -0.06, "RPBE": 0.5, "ωB97M-V": 0.07, "r²SCAN+rVV10 on a finer k-mesh": -0.2, "r²SCAN+rVV10 in VASP": -0.21}, "agreement": "The slab's 4 methods with dispersion disagree on the sign, and span 0.27 eV, or 135% of r²SCAN+rVV10's value. RPBE, without dispersion, has the opposite sign to r²SCAN+rVV10.", "zero_point_term_to_add_eV": {"r²SCAN+rVV10": 0.02}}, {"quantity": "reverse barrier", "definition": "The energy of the saddle less that of the path's end.", "eV": {"r²SCAN+rVV10": 1.04, "HSE06-D3(BJ)": 1.0, "rev-vdW-DF2": 0.96, "RPBE": 1.06, "ωB97M-V": 1.16, "r²SCAN+rVV10 on a finer k-mesh": 1.05, "r²SCAN+rVV10 in VASP": 1.03}, "agreement": "The slab's 4 methods with dispersion span 0.20 eV, or 19% of r²SCAN+rVV10's value.", "zero_point_term_to_add_eV": {"r²SCAN+rVV10": -0.12}}, {"quantity": "adsorption energy", "definition": "The energy of the path's start less that of the reactants apart. It's negative where the gas binds. The value includes a change of the surface's own, in which Zn94–O105 parted. Only places near the reacting sites were searched.", "eV": {"r²SCAN+rVV10": -1.19, "HSE06-D3(BJ)": -1.16, "rev-vdW-DF2": -1.03, "RPBE": -0.56, "ωB97M-V": -1.06, "r²SCAN+rVV10 on a finer k-mesh": -1.19, "r²SCAN+rVV10 in VASP": -1.2}, "agreement": "The slab's 4 methods with dispersion agree on the sign, and span 0.16 eV, or 13% of r²SCAN+rVV10's value. RPBE, without dispersion, has the same sign as r²SCAN+rVV10.", "zero_point_term_to_add_eV": {"r²SCAN+rVV10": 0.09}}, {"quantity": "reaction energy", "definition": "The energy of the products apart less that of the reactants apart. It's negative where the step releases energy. The surface after was relaxed from this path's end, and may not be in its lowest form.", "eV": {"r²SCAN+rVV10": -1.05, "HSE06-D3(BJ)": -0.95, "rev-vdW-DF2": -0.92, "RPBE": -0.64, "ωB97M-V": -0.93, "r²SCAN+rVV10 on a finer k-mesh": -1.06, "r²SCAN+rVV10 in VASP": -1.05}, "agreement": "The slab's 4 methods with dispersion agree on the sign, and span 0.13 eV, or 12% of r²SCAN+rVV10's value. RPBE, without dispersion, has the same sign as r²SCAN+rVV10.", "zero_point_term_to_add_eV": {"r²SCAN+rVV10": 0.11}}, {"quantity": "reaction energy before anything leaves", "definition": "The energy of the path's end less that of the reactants apart.", "eV": {"r²SCAN+rVV10": -1.24, "HSE06-D3(BJ)": -1.11, "rev-vdW-DF2": -1.02, "RPBE": -0.56, "ωB97M-V": -1.1, "r²SCAN+rVV10 on a finer k-mesh": -1.25, "r²SCAN+rVV10 in VASP": -1.24}, "agreement": "The slab's 4 methods with dispersion agree on the sign, and span 0.22 eV, or 18% of r²SCAN+rVV10's value. RPBE, without dispersion, has the same sign as r²SCAN+rVV10.", "zero_point_term_to_add_eV": {"r²SCAN+rVV10": 0.14}}, {"quantity": "desorption energy of what leaves", "definition": "The energy of the products apart less that of the path's end. It includes the surface's relaxation afterwards, and no barrier to it was searched for.", "eV": {"r²SCAN+rVV10": 0.19, "HSE06-D3(BJ)": 0.16, "rev-vdW-DF2": 0.1, "RPBE": -0.08, "ωB97M-V": 0.16, "r²SCAN+rVV10 on a finer k-mesh": 0.19, "r²SCAN+rVV10 in VASP": 0.19}, "agreement": "The slab's 4 methods with dispersion agree on the sign, and span 0.09 eV, or 47% of r²SCAN+rVV10's value. RPBE, without dispersion, has the opposite sign to r²SCAN+rVV10.", "zero_point_term_to_add_eV": {"r²SCAN+rVV10": -0.03}}], "rate_constants": {"about": "log₁₀ of rates in s⁻¹ over one saddle at one site, by harmonic transition-state theory. Each takes its method's energies, and r²SCAN+rVV10's quantum vibrations of the atoms that the zero-point terms cover, with those under 50 cm⁻¹ raised to that. The spread is that of the methods with dispersion. It isn't the whole error, since tunnelling, other paths, anharmonic motion and the other atoms' entropy are left out. None is given where a barrier is too low for the theory, or from a molecule that the method binds by under 3kT. They haven't been checked against measurements, and aren't rates of growth or etching.", "tables": [{"of": "From the gas over the saddle. It's for a free site and an ideal gas at 1 Torr, and holds while adsorbed molecules mostly desorb again. None is given where they would mostly fill the site.", "rates": [{"celsius": 200, "log10_per_second": {"r²SCAN+rVV10": null, "HSE06-D3(BJ)": null, "rev-vdW-DF2": 1.7, "RPBE": -4.2, "ωB97M-V": 0.4}}, {"celsius": 300, "log10_per_second": {"r²SCAN+rVV10": 2.8, "HSE06-D3(BJ)": 2.0, "rev-vdW-DF2": 1.5, "RPBE": -3.4, "ωB97M-V": 0.4}, "spread_in_decades": 2.4}, {"celsius": 400, "log10_per_second": {"r²SCAN+rVV10": 2.5, "HSE06-D3(BJ)": 1.8, "rev-vdW-DF2": 1.4, "RPBE": -2.8, "ωB97M-V": 0.5}, "spread_in_decades": 2.0}]}, {"of": "From the path's start over the saddle. The molecule can desorb instead, so this doesn't rank gases by how readily they react.", "rates": [{"celsius": 100, "log10_per_second": {"r²SCAN+rVV10": 0.0, "HSE06-D3(BJ)": -0.8, "rev-vdW-DF2": 0.2, "RPBE": -1.0, "ωB97M-V": -1.9}, "spread_in_decades": 2.1}, {"celsius": 200, "log10_per_second": {"r²SCAN+rVV10": 2.6, "HSE06-D3(BJ)": 2.0, "rev-vdW-DF2": 2.8, "RPBE": 1.9, "ωB97M-V": 1.2}, "spread_in_decades": 1.6}, {"celsius": 300, "log10_per_second": {"r²SCAN+rVV10": 4.3, "HSE06-D3(BJ)": 3.8, "rev-vdW-DF2": 4.4, "RPBE": 3.7, "ωB97M-V": 3.1}, "spread_in_decades": 1.3}, {"celsius": 400, "log10_per_second": {"r²SCAN+rVV10": 5.5, "HSE06-D3(BJ)": 5.1, "rev-vdW-DF2": 5.6, "RPBE": 5.0, "ωB97M-V": 4.5}, "spread_in_decades": 1.1}]}, {"of": "Backwards from the path's end over the saddle. The molecule can desorb instead, so this doesn't rank gases by how readily they react.", "rates": [{"celsius": 100, "log10_per_second": {"r²SCAN+rVV10": -0.8, "HSE06-D3(BJ)": -0.3, "rev-vdW-DF2": null, "RPBE": null, "ωB97M-V": -2.5}}, {"celsius": 200, "log10_per_second": {"r²SCAN+rVV10": 1.8, "HSE06-D3(BJ)": 2.2, "rev-vdW-DF2": null, "RPBE": null, "ωB97M-V": 0.4}}, {"celsius": 300, "log10_per_second": {"r²SCAN+rVV10": 3.5, "HSE06-D3(BJ)": null, "rev-vdW-DF2": null, "RPBE": null, "ωB97M-V": null}}]}]}, "notes": ["A separate search over sites and conformers found no product of this equation alone that lies more than 0.05 eV below this path's.", "The first path began above the adsorbed complex, and had its top at +0.07 eV from the reactants apart in r²SCAN+rVV10. So the potential also drove the step's bonds from that complex, and DFT tried the lowest of those paths. This record gives the second path. The first's last energy is -0.93 eV."], "states": {"about": "All of these are r²SCAN+rVV10's, unless a key names another method. An atom's number is its place in the cell, and a bonded neighbour is any atom within about 1.3 times the sum of the covalent radii, which at a saddle can be a mere contact. Energies count from the surface before the step, with any arriving gas far away. An imaginary wavenumber is from DFT's curvature along a direction that the optimiser's model gave, so its size is a lower limit. Stiff vibrations are the harmonic ones above 1300 cm⁻¹, of the atoms around the reacting bonds alone. A slab's gap and edges are those of the whole thin slab at its k-points, surface states and underside included, so they aren't the material's own. Where a molecule has no bound empty level, its LUMO is a state of its box. The dipole is the whole cell's, and is positive where its positive end is on top.", "in_order": [{"state": "the surface before the step", "is": "a minimum", "lengths_Å": {"Zn114–C115": 1.94}, "stiff_vibrations_per_cm": [1456, 1460, 3017, 3085, 3101, 3828], "bonded_neighbours_Å": {"Zn114": "O103 1.85, O106 2.05, C115 1.94", "C115": "H118 1.09, H116 1.09, H117 1.09, Zn114 1.94"}, "bader_charges_e": {"Zn114": 1.03, "C115": -0.34}, "gap_eV": {"r²SCAN+rVV10": 1.57, "HSE06-D3(BJ)": 2.81}, "band_edges_from_the_vacuum_eV": {"r²SCAN+rVV10": {"highest_filled": -5.17, "lowest_empty": -3.6}, "HSE06-D3(BJ)": {"highest_filled": -5.94, "lowest_empty": -3.13}}, "dipole_e_Å": -0.22}, {"state": "the arriving gas", "is": "a molecule of H₂O", "lengths_Å": {"O119–H120": 0.96}, "stiff_vibrations_per_cm": [1642, 3811, 3913], "bonded_neighbours_Å": {"O119": "H120 0.96, H121 0.96", "H120": "O119 0.96"}, "bader_charges_e": {"O119": -1.13, "H120": 0.57}, "homo_lumo_gap_eV": {"r²SCAN+rVV10": 7.22, "HSE06-D3(BJ)": 7.97}}, {"state": "the path's start", "is": "a minimum", "energy_eV": -1.19, "lengths_Å": {"H120–C115": 2.53, "Zn114–O119": 3.67, "O119–H120": 0.97, "Zn114–C115": 1.95}, "bonded_neighbours_Å": {"Zn114": "O103 1.87, O106 2.01, C115 1.95", "C115": "H118 1.09, H117 1.09, H116 1.09, Zn114 1.95", "O119": "H120 0.97, H121 1.07, Zn94 2.02", "H120": "O119 0.97"}, "bader_charges_e": {"Zn114": 1.03, "C115": -0.35, "O119": -1.24, "H120": 0.58, "sum over the atoms from the gas": -0.01}, "gap_eV": {"r²SCAN+rVV10": 1.6, "HSE06-D3(BJ)": 2.84}, "dipole_e_Å": -0.26, "other_bonds_since_the_reactants": "Zn94–O119 formed, and Zn94–O105 parted"}, {"state": "the saddle", "is": "a saddle", "energy_eV": -0.2, "lengths_Å": {"H120–C115": 1.32, "Zn114–O119": 2.78, "O119–H120": 1.35, "Zn114–C115": 2.14}, "angles_deg": {"O119–H120–C115": 168, "Zn114–C115–H120": 64, "H120–O119–Zn114": 40, "C115–Zn114–O119": 64}, "imaginary_wavenumber_per_cm": 1002, "bonded_neighbours_Å": {"Zn114": "O103 1.85, O106 1.88, C115 2.14", "C115": "H116 1.09, H117 1.09, H118 1.10, H120 1.32, Zn114 2.14", "O119": "H121 0.98, Zn94 1.94", "H120": "C115 1.32"}, "bader_charges_e": {"Zn114": 1.2, "C115": -0.38, "O119": -1.26, "H120": 0.4}, "gap_eV": {"r²SCAN+rVV10": 1.6, "HSE06-D3(BJ)": 2.86}, "dipole_e_Å": -0.14, "other_bonds_since_the_reactants": "Zn94–O119 formed, and Zn94–O105 and Zn95–O103 parted"}, {"state": "the path's end", "is": "a minimum", "energy_eV": -1.24, "lengths_Å": {"H120–C115": 1.09, "Zn114–O119": 1.95, "O119–H120": 2.83, "Zn114–C115": 2.76}, "bonded_neighbours_Å": {"Zn114": "O103 1.87, O106 1.93, O119 1.95", "C115": "H117 1.09, H118 1.09, H120 1.09, H116 1.09", "O119": "H121 0.98, Zn114 1.95, Zn94 1.99", "H120": "C115 1.09"}, "bader_charges_e": {"Zn114": 1.24, "C115": -0.05, "O119": -1.25, "H120": 0.01}, "gap_eV": {"r²SCAN+rVV10": 1.55, "HSE06-D3(BJ)": 2.79}, "dipole_e_Å": -0.19, "other_bonds_since_the_reactants": "Zn94–O119 formed, and Zn94–O105 and Zn95–O103 parted"}, {"state": "the surface after the step", "is": "a minimum", "lengths_Å": {"Zn114–O119": 1.94}, "stiff_vibrations_per_cm": [3398, 3453], "bonded_neighbours_Å": {"Zn114": "O103 1.86, O106 1.93, O119 1.94", "O119": "H121 0.98, Zn114 1.94, Zn94 1.99"}, "bader_charges_e": {"Zn114": 1.22, "O119": -1.25}, "gap_eV": {"r²SCAN+rVV10": 1.56, "HSE06-D3(BJ)": 2.8}, "band_edges_from_the_vacuum_eV": {"r²SCAN+rVV10": {"highest_filled": -5.31, "lowest_empty": -3.75}, "HSE06-D3(BJ)": {"highest_filled": -6.07, "lowest_empty": -3.26}}, "dipole_e_Å": -0.32, "other_bonds_since_the_reactants": "Zn94–O119 formed, and Zn94–O105 and Zn95–O103 parted"}, {"state": "the leaving gas", "is": "a molecule of CH₄", "lengths_Å": {"H120–C115": 1.09}, "bonded_neighbours_Å": {"C115": "H120 1.09, H116 1.09, H118 1.09, H117 1.09", "H120": "C115 1.09"}, "bader_charges_e": {"C115": 0.02, "H120": -0.01}, "homo_lumo_gap_eV": {"r²SCAN+rVV10": 9.74, "HSE06-D3(BJ)": 10.18}}]}, "structures": {"about": "Positions in Å of the reacting groups and the atoms that hold them, with the vacuum along +z. The slab is periodic in its plane, so two bonded atoms may be printed a cell apart. The minima and saddles are r²SCAN+rVV10's.", "the path's start": "Zn94 0.84 4.82 15.42; O103 -0.23 9.47 16.65; O106 -1.80 6.96 17.26; Zn114 -0.33 8.13 17.96; C115 0.64 7.42 19.50; H116 1.66 7.12 19.24; H117 0.13 6.56 19.94; H118 0.72 8.19 20.27; O119 0.58 4.62 17.41; H120 0.55 5.46 17.90; H121 -0.41 4.21 17.48", "the saddle": "Zn94 0.86 4.84 15.51; O103 -0.36 9.03 16.85; O106 -2.17 6.40 17.30; Zn114 -0.66 7.44 17.75; C115 0.67 6.87 19.33; H116 1.70 7.22 19.27; H117 0.58 6.10 20.10; H118 0.09 7.73 19.72; O119 0.66 5.02 17.43; H120 0.58 6.04 18.31; H121 -0.12 4.45 17.62", "the path's end": "Zn94 0.84 4.88 15.52; O103 -0.34 8.86 16.90; O106 -2.34 6.35 17.26; Zn114 -0.57 7.10 17.48; C115 -0.48 7.46 20.21; H116 -0.23 8.38 19.67; H117 -0.39 7.65 21.28; H118 -1.50 7.16 19.99; O119 0.49 5.46 17.39; H120 0.22 6.66 19.94; H121 -0.16 4.77 17.65"}, "run_times": ["search for the lowest product with the learned potential PET-MAD and D3(BJ), 2 runs (121 to 123 atoms): 471 to 485 s each on 16 vCPUs (AMD EPYC).", "first guesses at the step's saddles with the learned potential PET-MAD and D3(BJ), 2 runs (121 to 123 atoms): 353 to 727 s each on 16 vCPUs (AMD EPYC).", "relaxations with a learned potential, and not DFT, 3 runs (116 to 121 atoms): 29 to 45 s each on one shared H100.", "checks of the proposed structures with the learned potential PET-MAD and D3(BJ), 3 runs (121 to 123 atoms): 45 to 247 s each on 8 vCPUs (AMD EPYC).", "r²SCAN+rVV10 relaxation in our DFT code, with the learned potential PET-MAD choosing the steps, 20 runs (114 to 121 atoms): 33 to 185 s each on 16 vCPUs (AMD EPYC, AMD EPYC 9755, Intel Xeon).", "r²SCAN+rVV10 single point in our DFT code, with a search for lower electronic states, 30 runs (114 to 121 atoms): 41 to 359 s each on 16 vCPUs (AMD EPYC, AMD EPYC 9755, Intel Xeon).", "r²SCAN+rVV10 relaxation of a molecule in our DFT code, with the learned potential PET-MAD choosing the steps, 6 runs (3 to 9 atoms): 12 to 28 s each on 8 vCPUs (AMD EPYC, AMD EPYC 9755).", "r²SCAN+rVV10 single point of a molecule in our DFT code, with a search for lower electronic states, 9 runs (3 to 9 atoms): 15 to 88 s each on 8 vCPUs (AMD EPYC, AMD EPYC 9755, Intel Xeon).", "relaxations with the learned potential PET-MAD and D3(BJ), 2 runs (116 to 118 atoms): 58 to 60 s each on 16 vCPUs (AMD EPYC).", "search for the step's paths with the learned potential PET-MAD and D3(BJ) (121 atoms): 5,491 s on 16 vCPUs (AMD EPYC).", "searches for saddles and their ends with a learned potential, and not DFT, 3 runs (121 atoms): 27 to 274 s each on one shared H100.", "r²SCAN+rVV10 search for saddles and their ends in our DFT code, with the learned potential PET-MAD choosing the steps, 2 runs (121 atoms): 664 to 4,064 s each on 16 vCPUs (AMD EPYC, AMD EPYC 9755).", "rev-vdW-DF2 single point of a molecule in our DFT code, with a search for lower electronic states, 3 runs (3 to 5 atoms): 10 to 14 s each on 8 vCPUs (AMD EPYC, AMD EPYC 9755).", "RPBE single point of a molecule in our DFT code, with a search for lower electronic states, 3 runs (3 to 5 atoms): 6 to 54 s each on 8 vCPUs (AMD EPYC, Intel Xeon).", "HSE06-D3(BJ) single point of a molecule in our DFT code, with a search for lower electronic states, 3 runs (3 to 5 atoms): 12 to 55 s each on 8 vCPUs (AMD EPYC, Intel Xeon).", "ωB97M-V single point of a molecule in our DFT code, with a search for lower electronic states, 3 runs (3 to 5 atoms): 34 to 142 s each on 8 vCPUs (AMD EPYC, Intel Xeon).", "rev-vdW-DF2 single point in our DFT code, with a search for lower electronic states (118 atoms): 53 s on 16 vCPUs (AMD EPYC).", "RPBE single point in our DFT code, with a search for lower electronic states (118 atoms): 60 s on 16 vCPUs (Intel Xeon).", "HSE06-D3(BJ) single point in our DFT code, with a search for lower electronic states (118 atoms): 19 s on one H100.", "ωB97M-V single point in our DFT code, with a search for lower electronic states (118 atoms): 29 s on one H100.", "rev-vdW-DF2 single points on 5 structures in our DFT code, with a search for lower electronic states (121 atoms): 987 s on 16 vCPUs (Intel Xeon).", "RPBE single points on 5 structures in our DFT code, with a search for lower electronic states (121 atoms): 230 s on 16 vCPUs (Intel Xeon 6975P-C).", "HSE06-D3(BJ) single points on 5 structures in our DFT code, with a search for lower electronic states (121 atoms): 136 s on one H100.", "ωB97M-V single points on 5 structures in our DFT code, with a search for lower electronic states (121 atoms): 111 s on one H100.", "r²SCAN+rVV10 single points on 5 structures in our DFT code, with a search for lower electronic states (121 atoms): 1,231 s on 16 vCPUs (AMD EPYC 9755).", "r²SCAN+rVV10 force constants by finite differences in our DFT code, 11 runs (116 to 121 atoms): 326 to 1,306 s each on 16 vCPUs (AMD EPYC, AMD EPYC 9755).", "r²SCAN+rVV10 force constants by finite differences in our DFT code, 3 runs (3 to 5 atoms): 35 to 229 s each on 8 vCPUs (AMD EPYC, Intel Xeon).", "search for paths from the adsorbed complex with the learned potential PET-MAD and D3(BJ) (121 atoms): 2,456 s on 8 vCPUs (AMD EPYC 9755).", "r²SCAN+rVV10 search for a saddle in our DFT code, with the learned potential PET-MAD choosing the steps (121 atoms): 245 s on 16 vCPUs (AMD EPYC 9755).", "rev-vdW-DF2 single points on 4 structures in our DFT code, with a search for lower electronic states (121 atoms): 345 s on 16 vCPUs (AMD EPYC 9755).", "RPBE single points on 4 structures in our DFT code, with a search for lower electronic states (121 atoms): 210 s on 16 vCPUs (AMD EPYC 9755).", "HSE06-D3(BJ) single points on 4 structures in our DFT code, with a search for lower electronic states (121 atoms): 62 s on one H100.", "ωB97M-V single points on 4 structures in our DFT code, with a search for lower electronic states (121 atoms): 126 s on one H100.", "r²SCAN+rVV10 single points on 4 structures in our DFT code, with a search for lower electronic states (121 atoms): 1,138 s on 16 vCPUs (AMD EPYC 9755)."]}